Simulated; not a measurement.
{"formula": "CuGa2", "space_group": "I4/mcm", "property": "electric field gradients and quadrupole couplings", "method": {"name": "r²SCAN", "program": "dft", "known_error": "In our tests on 74 crystals, 83 quadrupole couplings of various elements lay typically 10% from the measured ones, and within 25% four times in five, though small ones can be far off."}, "notes": ["The gradients are for atoms at rest. Vzz is the tensor's principal value of largest size. A coupling is the size of eQVzz/h, for the isotope's tabulated quadrupole moment Q (Stone, IAEA, INDC(NDS)-0833, 2021)."], "caution": "Some of these results are doubtful; see the notes after them.", "structure": {"cell": {"a": 6.041, "c": 4.906}, "sites": [["Cu", "4a", 0, 0, 0.25], ["Ga", "8h", 0.1558, 0.6558, 0]], "relaxed_in": "r²SCAN", "starting_structure": "a guess, made by putting other elements into another crystal's structure, and relaxing or resizing it with learned potentials"}, "values": {"sites": {"Cu": {"Vzz_1e21_V_per_m2": -2.71, "asymmetry": 0.0, "Vzz_axis": "along c (towards a neighbouring Cu)", "isotope": "63Cu", "quadrupole_coupling_size_MHz": 14.4, "highest_NQR_line_MHz": 7.2}, "Ga": {"Vzz_1e21_V_per_m2": -3.25, "asymmetry": 0.66, "isotope": "69Ga", "quadrupole_coupling_size_MHz": 13.5, "highest_NQR_line_MHz": 7.2}}}, "ground_state": {"method": "r²SCAN", "program": "dft", "energy_above_hull_meV_per_atom": 67, "magnetic_order": "none"}, "notes_on_the_results": {"notes": ["By Löwdin's projections, Cu's d orbitals hold 9.69 electrons, and dxy + dx²−y² − (dxz + dyz)/2 − dz² is −0.02, with z along the axis of Vzz. These counts move charge from anions to cations, so they compare only between sites with like neighbours, and to about 0.03 electron. A positive imbalance makes Vzz more positive, but uneven p orbitals, which aren't counted, often outweigh it.", "At Ga, a coarser mesh of k-points may change the gradient by up to a quarter, or by 0.04 × 10²¹ V/m² where it is small.", "The remaining notes are on the crystal's structure and ground state.", "The crystal lies 67 meV per atom above another structure of this formula, one built by analogy with a form of CuAl₂, in space group Fm-3m.", "Another structure of this formula, a measured one (COD 1524302) in space group P4/mmm, lies 46 meV per atom below the crystal."]}, "run_times": {"this_property": ["r²SCAN single point with electric field gradients (6 atoms, 17×17×17 k-mesh): 9 s on 16 vCPUs (AMD EPYC).", "r²SCAN single point with electric field gradients (6 atoms, 13×13×13 k-mesh): 8 s on 4 vCPUs (AMD EPYC).", "r²SCAN single point (6 atoms, 10×10×10 k-mesh): 19 s on 4 vCPUs (Intel Xeon).", "Together these used 4.2 vCPU-minutes."]}}